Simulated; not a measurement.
{"material": "amorphous Si₇₃Mg₂₇ oxynitride with 73% N", "nominal_atomic_percent": {"Mg": 11.91, "N": 40.8, "O": 15.09, "Si": 32.2}, "how_its_cells_were_made": "The learned potential PET-MAD-S 1.6 cooled 6 melts of about 102 atoms (starting temperature 3600 to 4300 K) at 79 to 94 K/ps, with its pressure corrected to DFT's, to 45% of their starting temperature, and then to 300 K in a few ps. VASP, in r²SCAN+rVV10 without spin, then relaxed each glass's atoms and volume at 0 K. Springs kept the hot anions from pairing. So fast a quench leaves more disorder than a real glass has, and the composition may really crystallise or unmix.", "cell": "Number 6 of 6. One cell's values scatter about the glass's.", "atoms_in_the_cell": {"Mg": 12, "N": 42, "O": 15, "Si": 33}, "structure": {"method": "A learned potential's quench, last relaxed in r²SCAN+rVV10 by our DFT code.", "cubic_cell_side_angstrom": 10.47, "positions_angstrom": {"Mg": [[2.52, 7.68, 1.81], [9.64, 7.04, 3.08], [9.69, 1.12, 7.6], [6.04, 10.43, 1.59], [6.1, 5.61, 5.95], [4.12, 10.24, 3.63], [0.73, 6.09, 0.12], [10.41, 8.71, 5.94], [1.03, 3.49, 8.23], [0.45, 5.62, 6.19], [5.48, 3.17, 4.23], [8.23, 0.02, 10.18]], "N": [[5.57, 1.3, 5.18], [8.6, 3.21, 3.65], [6.34, 3.89, 2.17], [7.41, 9.65, 5.94], [2.6, 5.56, 4.42], [9.39, 3.16, 8.34], [5.3, 2.38, 0.31], [6.23, 9.11, 3.38], [10.3, 5.49, 4.24], [4.83, 7.32, 5.53], [10.24, 0.06, 10.45], [4.49, 4.04, 5.95], [1.86, 7.89, 5.84], [6.71, 4.27, 7.42], [2.06, 2.81, 4.81], [6.33, 8.21, 8.05], [9.04, 7.74, 7.29], [5.09, 1.95, 7.92], [10.1, 0.98, 2.69], [8.32, 6.15, 1.87], [4.17, 4.97, 0.85], [7.39, 5.48, 4.41], [2.62, 6.64, 10.27], [4.9, 7.91, 0.15], [1.79, 4.17, 9.99], [9.21, 5.69, 9.72], [1.87, 1.59, 1.26], [2.22, 9.16, 0.31], [1.55, 3.83, 2.44], [4.04, 2.74, 2.85], [0.27, 0.39, 5.52], [1.33, 9.41, 8.21], [5.62, 6.48, 2.58], [7.63, 1.34, 1.51], [10.16, 2.88, 0.54], [8.11, 0.62, 4.14], [6.1, 10.35, 9.94], [3.55, 8.15, 3.49], [3.57, 7.91, 8.1], [9.35, 8.85, 4.02], [3.38, 0.67, 9.46], [0.88, 6.55, 8.0]], "O": [[4.1, 0.04, 1.68], [7.66, 8.16, 10.39], [1.85, 4.39, 6.8], [8.01, 1.93, 6.56], [4.74, 9.86, 6.75], [2.89, 0.87, 6.57], [1.01, 6.51, 2.19], [6.5, 5.9, 10.44], [7.66, 3.54, 10.29], [9.13, 4.36, 6.15], [4.15, 4.55, 8.63], [2.4, 0.68, 3.82], [8.45, 10.17, 8.27], [1.09, 1.58, 8.13], [10.31, 7.91, 9.94]], "Si": [[5.22, 7.74, 3.66], [7.03, 5.44, 2.76], [7.68, 9.34, 4.25], [2.22, 0.46, 8.17], [5.12, 3.72, 7.56], [8.86, 4.57, 4.51], [7.83, 8.91, 7.42], [6.19, 8.65, 9.71], [2.43, 2.44, 3.11], [8.17, 3.52, 7.2], [4.91, 8.28, 7.06], [9.17, 3.81, 9.86], [6.88, 2.75, 0.96], [9.85, 0.06, 4.08], [7.19, 0.89, 5.59], [1.24, 5.27, 3.32], [1.32, 3.3, 0.85], [2.91, 0.29, 0.63], [8.55, 1.79, 2.9], [3.07, 7.21, 4.87], [7.99, 6.48, 0.28], [0.1, 1.24, 1.09], [5.05, 1.23, 9.52], [3.22, 5.06, 9.9], [2.84, 4.19, 5.54], [9.84, 6.97, 8.56], [4.68, 0.98, 6.57], [3.39, 8.0, 9.82], [5.23, 6.33, 0.91], [1.93, 7.82, 7.53], [1.74, 1.21, 5.26], [4.72, 3.53, 1.56], [0.7, 9.3, 9.87]]}}, "density": {"method": "The volume that VASP's r²SCAN+rVV10 gave after the learned potential's quench.", "known_error": "It was 4% from the measured density (root mean square) in 45 oxide glasses and dense films.", "g_per_cm3": 2.96}, "thermal_conductivity": {"method": "Calculated by the harmonic theory of Allen and Feldman, in r²SCAN+rVV10 without spin, by our plane-wave PAW DFT code. That relaxed the cell's atoms again at its volume, to 0.003 eV/Å, and found its force constants by perturbation theory, at 500 eV and Γ. They were interpolated to 4×4×4 wavevectors, with the long-ranged forces of the Born charges. A mode's diffusivity sums its couplings to the others by the heat flux, and we gave that sum's delta function a Gaussian's standard deviation of 1.6 meV, which is four spacings of the lower half of the modes. The modes have Bose–Einstein statistics, and the structure is frozen at every temperature. Anharmonicity, the long free paths of sound waves, any electrons' heat and a film's interfaces are left out.", "known_error": "It usually reads low, and it failed its check on films. For about 55 bulk oxide glasses at room temperature, it gave a median 0.8 of the measured value, and 0.65 to 1.1 for eight in ten. About a quarter of those were measured as diffusivities, which we multiplied by our own heat capacities. For 19 oxide and nitride films the median was 0.8 too, but that range was 0.5 to 1.6, and it predicted the changes between one laboratory's films no better than assuming none. In–Zn and In–Ga–Zn oxides read 0.45 to 0.75, and no oxide of Hf or Zr could be checked. Other temperatures are nearly unchecked, and the cold values can be much lower still, as Si₃N₄'s was at 100 K.", "cautions": ["Some of these results are doubtful; see the notes after them."], "at_300_k_w_per_m_k": 1.33, "along_x_y_and_z_at_300_k_w_per_m_k": [1.39, 1.19, 1.41], "by_temperature_w_per_m_k": {"100 K": 0.512, "150 K": 0.813, "200 K": 1.04, "250 K": 1.21, "300 K": 1.33, "400 K": 1.49, "500 K": 1.59, "600 K": 1.65}, "notes_on_the_results": {"cautions": ["In this cell, halving or doubling the Gaussian changes the value at 100 K by 12%."]}}, "dielectric_response": {"method": "Perturbation theory in r²SCAN+rVV10 by our DFT code, on a shifted 2×2×2 mesh, with the ions' part from the harmonic modes at Γ. One soft mode can dominate that part in a cell.", "known_error": "These weren't themselves checked against measurements. In 356 oxide cells both constants were a median 2% above those of a method in VASP, whose static constant erred by about 25% against measured oxides. That one was 1.6 to 1.8 times too high for five of nine films with much La or Zr, and only 0.4 to 0.6 of the four highest measured constants, those of Nb₂O₅, SrTa₂O₆, LaLuO₃ and a bismuth borate.", "electronic_dielectric_constant": 3.7, "static_dielectric_constant": 9.46, "mean_born_charges_e": {"Mg": 2.1, "N": -2.38, "O": -2.02, "Si": 3.18}}, "run_times": ["r²SCAN+rVV10 relaxation, perturbation theory with a field and Allen–Feldman sums in our DFT code (102 atoms): 379 s on 16 vCPUs (AMD EPYC)."]}